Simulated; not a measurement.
{"formula": "ZrRhSb", "space_group": "F-43m", "property": "band gap under pressure", "method": {"name": "r²SCAN, from cells of slightly less and more volume with the shape and atoms relaxed, at 0 K", "program": "dft", "known_error": "In our tests of r²SCAN on nine mostly stiff crystals without moments, the gap's dE/d ln V was on average 1.0 eV from the measured one and its dE/dP 7 meV per GPa, though a soft crystal's error per GPa can be many times that."}, "notes": ["The slopes leave out spin–orbit coupling, which can change them.", "The remaining notes are on the crystal's structure and ground state.", "The gap in r²SCAN is typically 20 to 30% too narrow, by our tests."], "values": {"gap_slope_with_pressure_meV_per_GPa": 9.9, "gap_slope_with_log_volume_eV": -1.47, "least_direct_gap_slope_with_log_volume_eV": -3.21, "hydrostatic_bulk_modulus_GPa": 149}, "structure": {"cell": {"a": 6.296}, "sites": [["Zr", "4a", 0, 0, 0], ["Rh", "4c", 0.25, 0.25, 0.25], ["Sb", "4b", 0.5, 0.5, 0.5]], "relaxed_in": "r²SCAN", "starting_structure": "a calculated one from the Materials Project"}, "ground_state": {"method": "r²SCAN", "program": "dft", "energy_above_hull_meV_per_atom": 0, "band_gap_eV": 1.3, "band_gap_with_spin_orbit_eV": 1.25, "magnetic_order": "none"}, "notes_on_the_results": {"notes": ["With 2% less and more volume (steps of 0.02 in ln V), and the shape and atoms relaxed, the pressure changes by +3.11 and −2.84 GPa, which is a bulk modulus of 149 GPa.", "The r²SCAN gap changes by +30 meV when squeezed and by −29 meV when stretched, so dE/d ln V is −1.47 eV and dE/dP is 9.9 meV per GPa.", "The least direct gap changes by +64 meV when squeezed and by −64 meV when stretched, so its dE/d ln V is −3.21 eV and its dE/dP is 21.6 meV per GPa."]}, "run_times": {"this_property": ["r²SCAN relaxation in a fixed cell, 3 runs (3 atoms, 9×9×9 k-mesh, 1 step): 6 to 8 s each on 4 vCPUs (AMD EPYC), summing to 21 s.", "r²SCAN single point with band energies, 3 runs (3 atoms, 5×5×5 k-mesh, bands at 34 k-points): 6 to 7 s each on 4 vCPUs (AMD EPYC), summing to 19 s.", "Together these used 2.7 vCPU-minutes."]}}